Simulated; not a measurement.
{"formula": "Nb3Pt2N", "space_group": "P4_132", "property": "optical response and colour of a metal", "method": {"name": "r²SCAN", "program": "dft", "known_error": "In our tests on 21 metals, its reflectance near 633 nm missed the measured one by 4 percentage points in the median, but by 19 to 28 in copper, TiN and AuAl₂, and in an earlier test by 38 in VN."}, "notes": ["The spectrum is that of independent particles, without local fields or spin–orbit coupling. The free electrons' damping isn't calculated, but taken as 0.1 eV. The transitions between bands are smeared by 0.1 eV, and their lifetimes, which would smooth peaks and dips, are left out.", "A reflectance is a flat surface's at normal incidence, and the colour is that of its mirror reflection in daylight. They and ε are means over polarisations. The film is free-standing and has that mean ε, and the sunlight is AM1.5G. The sphere is far smaller than the wavelength, and a value for a range is a mean over photon energy.", "The lowest plasmon is taken as the first energy at which ε₁ rises through zero with an ε₂ under 2, or under 5 if that zero is sharp. The strongest peak of energy loss can lie far higher. Over 8 eV ε₁ often grazes zero, so the plasmon can be many eV wide, and another zero could have counted. Its energy hasn't been tested against measurement."], "values": {"unscreened_plasma_energy_of_free_electrons_eV": 2.26, "lowest_plasmon_eV": 13.23, "interband_onset_eV": null, "reflectance_percent": {"450 nm": 55, "550 nm": 58, "633 nm": 57, "650 nm": 57}, "permittivity_at_633_nm": {"ε1": 1.3, "ε2": 25}, "interband_ε2": {"0.5 eV": 146, "0.75 eV": 88, "1 eV": 49, "1.25 eV": 33, "1.5 eV": 30, "2 eV": 25, "3 eV": 18, "5 eV": 10}, "colour_CIELAB": {"L*": 80, "a*": -2, "b*": 2, "C*": 3}, "sunlight_absorbed_by_an_opaque_piece_percent": 38, "daylight_through_a_10_nm_film_percent": 17, "absorption_of_a_small_sphere_in_water_um2_per_um3": {"400 to 700 nm": 12, "700 to 1350 nm": 4.3}, "mean_interband_ε2_from_800_to_2500_nm": 62}, "structure": {"cell": {"a": 7.028}, "sites": [["Nb", "12d", 0.125, 0.2038, 0.4538], ["Pt", "8c", 0.0602, 0.0602, 0.0602], ["N", "4a", 0.375, 0.375, 0.375]], "relaxed_in": "r²SCAN", "starting_structure": "a calculated one from the Alexandria database"}, "ground_state": {"method": "r²SCAN", "program": "dft", "energy_above_hull_meV_per_atom": 20, "magnetic_order": "none"}, "notes_on_the_results": {"notes": ["The mean ε₁ first rises through zero at 1.82 eV, but with an ε₂ of 26 that is too damped to count as a plasmon. The lowest zero that is sharp, or has little loss, is the plasmon at 13.23 eV.", "The mean ε₂ of the transitions between bands is already over 1 at 0.3 eV, the lowest energy that is looked at, so no onset is given. A clear window, in which it stays under 1 just above the plasmon, is looked for only where the plasmon lies under 5 eV.", "The absorption of a small sphere of it in water has no strong, clear peak between 0.5 and 5 eV, but rises to 49 μm² per μm³ by 5 eV. The sphere's plasmon needs ε₁ near −3.5 and a small ε₂."]}, "run_times": {"this_property": ["r²SCAN single point with independent-particle optics (24 atoms, 256 k-points, 367 bands, k·p interpolation between the k-points): 6.9 min on 4 vCPUs (Intel Xeon)."]}}